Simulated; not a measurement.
{"series": "Ions by the loss of NMe3 from MF4(NMe3), in the gas", "what_changes": "the central atom, M", "about": "These values are gathered from the members' own records, and the series may have further members that aren't given here. A pair of members is compared in the methods that have both. The methods disagree on it if two put it in opposite orders, each by more than any stated margin, and it's otherwise too close to tell if one is within that margin. Signs are counted likewise. A percentage is null where the mean size is within the margin. Agreement between methods doesn't show that they're right.", "quantities": [{"quantity": "the threshold at 0 K of dissociative ionisation, in eV", "methods_and_checks": ["A threshold is the least energy that an electron has to bring for the parts at rest, with no barrier or resonance calculated, and a negative one means that the step gives out energy. Single points in PySCF, in a triple-zeta basis with diffuse functions (quadruple zeta for CCSD(T)), on ωB97X-D3(BJ) structures, with a shared spin–orbit shift and, unless the value is vertical, zero-point energy. A member may never have been made. Each ion has the lowest form that any start reached. Other isomers weren't searched for, and may lie lower. The check that follows covers only the members that are marked as within it. On 16 measured thresholds of dissociative ionisation (of halomethanes, three hydrides and three carbonyls), ωB97M-V is off by a mean of 0.25 eV (2.1%), which passes the limit of 3% that was set beforehand, as do its trends."], "members": [{"member": "e⁻ + TiF4(NMe3) → TiF4⁺ + NMe3 + 2 e⁻", "ωB97M-V": 15.34, "PBE0-D3(BJ)": 15.21, "r²SCAN-D4": 15.28, "B2GP-PLYP-D3(BJ)": 15.44}, {"member": "e⁻ + ZrF4(NMe3) → ZrF4⁺ + NMe3 + 2 e⁻", "ωB97M-V": 14.97, "PBE0-D3(BJ)": 14.73, "r²SCAN-D4": 14.58, "B2GP-PLYP-D3(BJ)": 15.28}, {"member": "e⁻ + HfF4(NMe3) → HfF4⁺ + NMe3 + 2 e⁻", "ωB97M-V": 15.28, "PBE0-D3(BJ)": 15.01, "r²SCAN-D4": 14.92, "B2GP-PLYP-D3(BJ)": 15.58}, {"member": "e⁻ + SiF4(NMe3) → SiF4⁺ + NMe3 + 2 e⁻", "ωB97M-V": 15.65, "PBE0-D3(BJ)": 15.43, "r²SCAN-D4": 15.25, "B2GP-PLYP-D3(BJ)": 15.86}, {"member": "e⁻ + GeF4(NMe3) → GeF4⁺ + NMe3 + 2 e⁻", "ωB97M-V": 15.69, "PBE0-D3(BJ)": 15.45, "r²SCAN-D4": 15.33, "B2GP-PLYP-D3(BJ)": 15.94}, {"member": "e⁻ + SnF4(NMe3) → SnF4⁺ + NMe3 + 2 e⁻", "ωB97M-V": 15.51, "PBE0-D3(BJ)": 15.25, "r²SCAN-D4": 15.14, "B2GP-PLYP-D3(BJ)": 15.78}], "agreement": {"margin": 0.05, "all methods": {"on_each_member's_sign": {"agree": 6, "disagree": 0}, "on_each_pair's_order": {"agree": 10, "disagree": 2, "too_close_to_tell": 3}}, "PBE0-D3(BJ) against ωB97M-V": {"on_each_member's_sign": {"agree": 6, "disagree": 0}, "on_each_pair's_order": {"agree": 13, "disagree": 0, "too_close_to_tell": 2}, "mean_difference": -0.227, "mean_absolute_difference_as_percent_of_the_mean_size": 1.5, "mean_absolute_difference_in_changes_between_members_as_percent_of_their_mean_size": 16.8}, "r²SCAN-D4 against ωB97M-V": {"on_each_member's_sign": {"agree": 6, "disagree": 0}, "on_each_pair's_order": {"agree": 11, "disagree": 1, "too_close_to_tell": 3}, "mean_difference": -0.323, "mean_absolute_difference_as_percent_of_the_mean_size": 2.1, "mean_absolute_difference_in_changes_between_members_as_percent_of_their_mean_size": 36.9}, "B2GP-PLYP-D3(BJ) against ωB97M-V": {"on_each_member's_sign": {"agree": 6, "disagree": 0}, "on_each_pair's_order": {"agree": 13, "disagree": 1, "too_close_to_tell": 1}, "mean_difference": 0.24, "mean_absolute_difference_as_percent_of_the_mean_size": 1.6, "mean_absolute_difference_in_changes_between_members_as_percent_of_their_mean_size": 27.5}}}, {"quantity": "the threshold at 0 K of dissociative attachment, with the electron on what remains, in eV", "methods_and_checks": ["A threshold is the least energy that an electron has to bring for the parts at rest, with no barrier or resonance calculated, and a negative one means that the step gives out energy. Single points in PySCF, in a triple-zeta basis with diffuse functions (quadruple zeta for CCSD(T)), on ωB97X-D3(BJ) structures, with a shared spin–orbit shift and, unless the value is vertical, zero-point energy. A member may never have been made. Each ion has the lowest form that any start reached. Other isomers weren't searched for, and may lie lower. Thresholds of attachment aren't checked against measurements."], "members": [{"member": "e⁻ + TiF4(NMe3) → TiF4⁻ + NMe3", "ωB97M-V": -0.79, "PBE0-D3(BJ)": -0.67, "r²SCAN-D4": -0.19, "B2GP-PLYP-D3(BJ)": -0.59}, {"member": "e⁻ + ZrF4(NMe3) → ZrF4⁻ + NMe3", "ωB97M-V": 0.62, "PBE0-D3(BJ)": 0.52, "r²SCAN-D4": 0.54, "B2GP-PLYP-D3(BJ)": 0.7}, {"member": "e⁻ + HfF4(NMe3) → HfF4⁻ + NMe3", "ωB97M-V": 0.87, "PBE0-D3(BJ)": 0.73, "r²SCAN-D4": 0.76, "B2GP-PLYP-D3(BJ)": 0.92}, {"member": "e⁻ + SiF4(NMe3) → SiF4⁻ + NMe3", "ωB97M-V": 0.89, "PBE0-D3(BJ)": 0.7, "r²SCAN-D4": 0.74, "B2GP-PLYP-D3(BJ)": 0.91}, {"member": "e⁻ + GeF4(NMe3) → GeF4⁻ + NMe3", "ωB97M-V": -0.5, "PBE0-D3(BJ)": -0.57, "r²SCAN-D4": -0.53, "B2GP-PLYP-D3(BJ)": -0.36}, {"member": "e⁻ + SnF4(NMe3) → SnF4⁻ + NMe3", "ωB97M-V": -1.0, "PBE0-D3(BJ)": -1.08, "r²SCAN-D4": -1.04, "B2GP-PLYP-D3(BJ)": -0.92}], "agreement": {"margin": 0.05, "all methods": {"on_each_member's_sign": {"agree": 6, "disagree": 0}, "on_each_pair's_order": {"agree": 13, "disagree": 1, "too_close_to_tell": 1}}, "PBE0-D3(BJ) against ωB97M-V": {"on_each_member's_sign": {"agree": 6, "disagree": 0}, "on_each_pair's_order": {"agree": 14, "disagree": 0, "too_close_to_tell": 1}, "mean_difference": -0.0767, "mean_absolute_difference_as_percent_of_the_mean_size": 15.0, "mean_absolute_difference_in_changes_between_members_as_percent_of_their_mean_size": 11.4}, "r²SCAN-D4 against ωB97M-V": {"on_each_member's_sign": {"agree": 6, "disagree": 0}, "on_each_pair's_order": {"agree": 13, "disagree": 1, "too_close_to_tell": 1}, "mean_difference": 0.0317, "mean_absolute_difference_as_percent_of_the_mean_size": 21.6, "mean_absolute_difference_in_changes_between_members_as_percent_of_their_mean_size": 25.9}, "B2GP-PLYP-D3(BJ) against ωB97M-V": {"on_each_member's_sign": {"agree": 6, "disagree": 0}, "on_each_pair's_order": {"agree": 14, "disagree": 0, "too_close_to_tell": 1}, "mean_difference": 0.095, "mean_absolute_difference_as_percent_of_the_mean_size": 12.2, "mean_absolute_difference_in_changes_between_members_as_percent_of_their_mean_size": 7.5}}}]}